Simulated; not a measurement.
{"formula": "BaPt(AsO4)2", "space_group": "C2/m", "property": "lattice thermal conductivity", "of": {"temperature_K": 600}, "method": {"name": "the phonons' Boltzmann equation by relaxation times, with three-phonon and isotope scattering, and wave-like tunnelling between branches, on forces from r²SCAN", "program": "The DFT code and phono3py 4.13, with our own scripts for the force constants", "known_error": "In our tests near 300 K, some in PBEsol, crystals that were too anharmonic for this method or had imaginary modes came out at 0.3 to 4 times the measured value."}, "notes": ["The crystal is taken as perfectly ordered, and any mixing of its elements on one kind of site, as in a solid solution, would usually lower the conductivity, and greatly if their masses differ widely.", "An element's sites are numbered in the order in which the structure lists them.", "Wavevectors q are in the reciprocal axes of the conventional cell.", "The values leave out spin–orbit coupling.", "The remaining notes are on the crystal's structure and ground state.", "In our tests on compounds of Rh, Ir, Pd, Pt or Au with oxygen or a halogen, the gap in r²SCAN was typically 30 to 50% narrower than HSE06's, which may itself be too wide."], "caution": "Some of these results are doubtful; see the notes after them.", "structure": {"cell": {"a": 8.154, "b": 5.436, "c": 7.888, "beta": 95.17}, "sites": [["Ba", "2a", 0, 0, 0], ["Pt", "2c", 0, 0, 0.5], ["As", "4i", 0.3732, 0, 0.6948], ["O", "4i", 0.2443, 0, 0.5148], ["O", "4i", 0.312, 0, 0.8899], ["O", "8j", 0.0001, 0.2466, 0.3108]], "relaxed_in": "r²SCAN", "starting_structure": "a calculated one, made by putting other elements into a structure from the Materials Project or the Crystallography Open Database and relaxing it with the learned potential PET-OMat"}, "values": {"conductivity_W_per_m_K": null}, "ground_state": {"method": "r²SCAN", "program": "dft", "energy_above_hull_meV_per_atom": 21, "magnetic_order": "none"}, "notes_on_the_results": {"notes": ["The conductivity isn't settled, since the fitted force constants give imaginary phonons, among them one of 2i cm⁻¹ at q = (1, 0, 1/2) (in the Brillouin zone of C2/m), moving the atoms mostly along b, with 76% of its kinetic energy on Ba and 23% on O (16% on O3), which may be the fit's error or a real instability.", "With the imaginary modes simply left out, phono3py gives 1.5 W/(m K) at 600 K, as a mean over directions, with principal values from 0.94 to 2.1. That is by relaxation times and tunnelling, and without four-phonon scattering. It may be far off, and counts as no value. In our test in DFT, five real crystals with modes of up to 110i cm⁻¹ came out at 0.3 to 1.9 times their measured conductivities.", "In its harmonic spectrum, by frozen waves, a mode at Γ or on the zone's boundary is too soft, beside the calculation's noise, to be sure of its frequency or that it's real."]}, "run_times": {"this_property": ["Drawing of randomly displaced supercells: 2 s on 4 vCPUs (AMD EPYC).", "r²SCAN single point, 76 runs: from 5 s (60 atoms, 2×2×2 k-mesh) to 19 s (60 atoms, 16 k-points) on 16 vCPUs (AMD EPYC), summing to 14 min.", "r²SCAN single point, 46 runs: from 14 s (36 atoms, 2×2×2 k-mesh) to 29 s (48 atoms, 2×2×2 k-mesh) on 4 vCPUs (AMD EPYC), summing to 17 min.", "r²SCAN DFPT permittivity and Born charges with their ground state (12 atoms, 96 k-points, further k-points of its own for the field's response): 12 s on 16 vCPUs (AMD EPYC).", "phono3py, harmonic phonons, after a fit of force constants to given forces (12 atoms, 630 q-points): 74 s on 16 vCPUs (AMD EPYC).", "phono3py, phonon Boltzmann transport by relaxation times with three-phonon scattering, after a fit of force constants to given forces (12 atoms, 630 q-points): 4.8 min on 16 vCPUs (AMD EPYC).", "Together these used 6.6 vCPU-hours."]}}